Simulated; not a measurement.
{"formula": "LuIn(BO3)2", "space_group": "R-3", "property": "relaxed structure and formation energy", "method": {"name": "r²SCAN", "program": "dft", "known_error": "On oxides and halides in our tests, it missed measured formation enthalpies by 0.07 eV per atom and volumes by 1% on average. Its competing phases and elements may have used any of our builds. Put on one zero, their energies agreed within 0.13 meV per atom in nine of ten, but about one magnetic run in fifty ended in another state."}, "notes": ["A learned potential took the relaxation's first steps, and DFT finished it. No distortion of lower symmetry was looked for, except any that an order of spins or orbitals brings, so the crystal may be unstable against one.", "The hull is built from a list of measured and predicted phases of these elements, in the same method. Most of those were relaxed by a learned potential and then loosely by DFT, which in a few left the potential's cell as it was.", "Our list of phases has no other structure of this formula, so none was compared.", "The gap in r²SCAN is typically 20 to 30% too narrow, by our tests."], "structure": {"cell": {"a": 4.876, "c": 15.858}, "sites": [["Lu", "3a", 0, 0, 0], ["In", "3b", 0, 0, 0.5], ["B", "6c", 0, 0, 0.2466], ["O", "18f", -0.004, 0.2805, 0.7519]], "relaxed_in": "r²SCAN", "before_relaxation": {"source": "a calculated one, made by putting other elements into a structure from the Materials Project or the Crystallography Open Database and relaxing it with the learned potential PET-OMat", "space_group": "R-3", "cell": {"a": 4.906, "c": 16.006}, "sites": [["Lu", "3a", 0, 0, 0], ["In", "3b", 0, 0, 0.5], ["B", "6c", 0, 0, 0.2472], ["O", "18f", 0.0003, 0.2831, 0.7513]]}}, "values": {"formation_energy_eV_per_atom": -2.804, "energy_above_hull_meV_per_atom": 6, "cohesive_energy_eV_per_atom": 6.42, "band_gap_eV": 4.5, "gap_is_direct": false, "least_direct_gap_eV": 4.95, "density_g_per_cm3": 6.22, "volume_Å3_per_atom": 10.88, "magnetic_order": "none", "dimensions_of_bonding": 3, "is_polar": false, "nearest_neighbours_Å": {"B–O": 1.38, "In–O": 2.17, "Lu–O": 2.23}, "neighbours": {"Lu": "6 O at 2.23 Å [LuO₆ octahedron]", "In": "6 O at 2.17 Å [InO₆ octahedron]", "B": "3 O at 1.38 Å", "O": "1 B at 1.38 Å, 1 In at 2.17 Å and 1 Lu at 2.23 Å"}, "shortest_distances_of_other_pairs_Å": {"Lu–In": 3.86}, "lowest_mixture_of_other_formulas": [{"formula": "InBO3", "space_group": "R-3c", "share_of_atoms": 0.5, "formation_energy_eV_per_atom": -2.287, "structure_is_from": "the Materials Project"}, {"formula": "LuBO3", "space_group": "C2/c", "share_of_atoms": 0.5, "formation_energy_eV_per_atom": -3.334, "structure_is_by_analogy": true}], "energy_above_that_mixture_meV_per_atom": 6}, "notes_on_the_results": {"notes": ["Through its 6 O, Lu shares corners with 6 In and 6 B. Through its 6 O, In shares corners with 6 Lu and 6 B. Through its 3 O, B shares corners with 3 Lu and 3 In.", "The formation energy is relative to hcp Lu (ferromagnetic in r²SCAN, unlike the real metal; the moments lower that metal by about 25 meV per Lu atom), tetragonal In, α-rhombohedral B and O₂ molecules.", "No moments survive from a start with parallel spins.", "The band gap is indirect, from the zone-boundary point k = (0.5, 0, 0.5) to Γ. The least direct gap lies at Γ. Here k is in the reciprocal axes of the conventional cell."]}, "run_times": {"relaxation_and_ground_state": ["The learned potential PET-MAD, first guess at the structure, which DFT may not use (10 atoms): 9 s on 4 vCPUs (Intel Xeon).", "r²SCAN single point, 2 runs (10 atoms): 7 s (98 k-points, spin-polarised) and 11 s (432 k-points) on 4 vCPUs.", "r²SCAN relaxation (10 atoms, 98 k-points, 5 steps): 10 s on 4 vCPUs (Intel Xeon).", "r²SCAN single point with band energies, 3 runs (10 atoms, 98 k-points): from 5 s (bands at 31 k-points) to 14 s (bands at 139 k-points) on 4 vCPUs, summing to 24 s.", "Together these used 4.1 vCPU-minutes."]}}